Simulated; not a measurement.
{"formula": "NaV(HPO4)2", "space_group": "C2/c", "property": "altermagnetism and spin splitting", "method": {"name": "r²SCAN+U (U = 1 eV on V)", "program": "dft", "known_error": "Its classing of a given order agreed with a second analysis for all 137 antiferromagnets in our tests, so it is as sure as the calculated order and structure."}, "notes": ["The remaining notes are on the crystal's structure and ground state.", "In our tests on oxides, the gap in r²SCAN with a U missed measured ones by 0.5 eV on average, and was about as often too wide as too narrow.", "r²SCAN+U can choose the wrong magnetic order, or give one to a crystal that really has none."], "structure": {"cell": {"a": 7.909, "b": 9.804, "c": 8.562, "beta": 107.93}, "sites": [["Na", "4c", 0.25, 0.25, 0], ["V", "4e", 0, 0.1465, 0.25], ["H", "8f", 0.1889, 0.4824, 0.5514], ["P", "8f", 0.2209, 0.0993, 0.6428], ["O", "8f", 0.0606, 0.1475, 0.5049], ["O", "8f", 0.1467, 0.4811, 0.4293], ["O", "8f", 0.1752, 0.0008, 0.7637], ["O", "8f", 0.1815, 0.2829, 0.2491]], "relaxed_in": "r²SCAN+U (U = 1 eV on V)", "starting_structure": "a calculated one from the Open Quantum Materials Database"}, "values": {"is_altermagnet": false, "largest_spin_moment_within_a_sphere_μB": 1.55}, "ground_state": {"method": "r²SCAN+U", "program": "dft", "energy_above_hull_meV_per_atom": 3, "magnetic_order": "antiferromagnetic"}, "notes_on_the_results": {"notes": ["In the calculated order, spins are parallel out to 5.16 Å, and opposed in all of the V–V pairs at 5.26 Å and in all at 6.30 Å. The real crystal's pattern can be another.", "It isn't an altermagnet, since a translation takes one spin's atoms to the other's, which makes the two spins' bands the same at every k-point. None of the orders that were searched is one."]}}